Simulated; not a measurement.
{"formula": "CuMg2InS4", "space_group": "I-42m", "property": "point defect", "of": {"defect": "N on S's site"}, "method": {"name": "HSE06 supercell at one k-point, with the atoms held where r²SCAN left them after a search in PBEsol, and corrected for its size", "program": "VASP 6.6.1, with our DFT code for the band gap and the permittivities, and pydefect 0.10.1 for the correction", "known_error": "Only two deep acceptors' levels were checked, which were 0.06 and 0.13 eV deeper than measured; it binds localised holes less deeply than our study in r²SCAN, by up to 2 eV in the widest gaps."}, "notes": ["Charges from +1 to −1 were calculated, in a supercell of 48 atoms whose images lie 10.5 Å apart. There, at one mean-value k-point, away from Γ, VASP relaxed eleven defect structures with PBEsol, and then, with r²SCAN, the best at each charge that the defect held. A relaxation stops, often at its first step in the second functional, once it is predicted to gain under 4 meV more in the first or 8 meV in the second, and that gain is counted. One that runs out of steps may have up to 50 meV left. The size correction (after Kumagai and Oba) uses a static permittivity of 7.9 to 8.0 by axis.", "Only the nearest neighbours are listed, so longer bonds may be left out.", "The remaining notes are on the crystal's structure and ground state.", "r²SCAN puts Cu's and Ag's filled d levels too high, so such a compound's gap is typically 0.6 to 1.1 eV too narrow, and can close."], "caution": "Some of these results are doubtful; see the notes after them.", "structure": {"cell": {"a": 5.609, "c": 11.159}, "sites": [["Cu", "2a", 0, 0, 0], ["Mg", "4d", 0, 0.5, 0.25], ["In", "2b", 0, 0, 0.5], ["S", "8i", 0.2385, 0.2385, 0.1223]], "relaxed_in": "r²SCAN", "starting_structure": "a calculated one, made by putting other elements into a structure from the Materials Project or the Crystallography Open Database and relaxing it with the learned potential PET-OMat"}, "values": {"host_band_gap_eV": 2.4, "stable_charges": [0, -1], "further_charges_may_be_stable": true, "transition_levels": [{"charges": "0/-1", "above_valence_band_eV": 0.84, "below_conduction_band_eV": 1.57}]}, "ground_state": {"method": "r²SCAN", "program": "our DFT code", "energy_above_hull_meV_per_atom": 28, "magnetic_order": "none"}, "notes_on_the_results": {"notes": ["VASP then ran HSE06 on two of the defect's structures and on the perfect cell, with the atoms held. Those are the states that were stable in r²SCAN or might become so, and the hybrid hasn't tested any other charge. The valence-band top is the perfect cell's highest level, moved by r²SCAN's step from its k-point to the true top, and the gap of 2.4 eV is HSE06's by our DFT code.", "As the Fermi level rises through the gap, the defect's charge goes from 0 to −1. (0/−1) lies 0.84 eV above the valence-band top and 1.57 eV below the conduction-band bottom. No positive state was found to be stable in the gap (but no starting structure put a second hole into the first one's distortion).", "Counting from the valence-band top, the study from r²SCAN's energies, in the same gap, has (0/−1) at 1.01 eV. That study's energy at a charge of 0 isn't plain r²SCAN's, whose self-interaction tends to spread a carrier. The trapped hole's energy is taken from its orbital, as calculated in the same structure without that carrier.", "At a charge of −1, it has 1 Cu at 1.98 Å, 2 Mg at 2.02 Å and 1 In at 2.10 Å, where S had 1 Cu at 2.33 Å, 2 Mg at 2.44 Å and 1 In at 2.48 Å. At a charge of 0, with one unpaired electron and 61% of the atoms' spin on one Cu, it has 1 Cu at 1.92 Å, 2 Mg at 2.08 Å and 1 In at 2.14 Å, where S had 1 Cu at 2.33 Å, 2 Mg at 2.44 Å and 1 In at 2.48 Å.", "With self-interaction taken out, the study in r²SCAN traps a hole 1.01 eV from the valence-band top, at a charge of 0. Methods can differ by half an eV or more on such a carrier, even on one structure.", "HSE06 often makes so wide a gap too narrow, by a few tenths of an eV or, in the widest, by over 2 eV, so levels may lie further from one edge or both than is given, and one just inside the true gap may be missed."]}, "run_times": {"this_property": ["Our DFT code, r²SCAN single point (8 atoms, 75 k-points): 8 s on 4 vCPUs (AMD EPYC).", "Our DFT code, HSE06 single point (8 atoms, 75 k-points): 22 s on 16 vCPUs (AMD EPYC).", "Our DFT code, r²SCAN single point with band energies (8 atoms, 5×5×5 k-mesh, bands at 4 k-points): 8 s on 4 vCPUs (AMD EPYC).", "Our DFT code, r²SCAN DFPT Γ-point phonons, permittivity and Born charges with their ground state (8 atoms, 5×5×5 k-mesh, further k-points of its own for the field's response): 29 s on 16 vCPUs (AMD EPYC).", "pydefect, finite-size charge corrections, 16 runs: 2 to 3 s each on 4 vCPUs, summing to 39 s.", "Its runs, timed or not, include those on the perfect crystal, and the semilocal search for the defect's structures."]}}